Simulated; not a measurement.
{"formula": "PdSBr3", "space_group": "C2/c", "property": "orbital make-up of the electronic states", "method": {"name": "r²SCAN+rVV10, with Löwdin's projections of the states", "program": "our DFT code", "known_error": "In our tests on 61 crystals, our DFT code and VASP agreed within 0.05 eV on a centre and 1 point on a share nine times in ten, but another choice of orbitals often changes a share by 10 to 60% of itself, and typically moves a centre by 0.1 eV, or by 0.3 for an early metal's d and 0.7 for a metal's p."}, "notes": ["Our DFT code projects the states on free atoms' orbitals, made orthogonal by Löwdin's method, and our own script averages over energy, so counts and shares are approximate.", "A shell's centre is the mean energy of the middle 80% of its filled states, over all its element's atoms, and its marks are the means around their 10% and 90% points. Its count includes its share of the bonds, so a formally empty shell has one too.", "Energies are from the valence-band top, and states are counted down to −12 eV, or −17 for S 3p and Br 4p. A shell may have gaps between its marks, so its centre is a mean and needn't be a level. Weight in a distant band can pull a mark far out, and the centre too.", "The shares of the highest filled and the lowest empty state are means over any states that are degenerate with them. Those within 0.3 eV can differ, since a flatter band nearby can outweigh that state.", "The rest of the states lies in shells that aren't named, such as most elements' outer s, or in no orbital, as between the atoms. Most metals' empty p shells aren't projected on, so their neighbours' counts and shares take in part of that weight.", "These states are calculated without spin–orbit coupling, which would split Br 4p."], "caution": "The crystal's structure or ground state is in some doubt; see the notes after the results.", "structure": {"cell": {"a": 6.797, "b": 13.103, "c": 12.706, "beta": 90.36}, "sites": [["Pd", "8f", 0.0694, 0.0753, 0.3836], ["S", "8f", 0.023, 0.2422, 0.1762], ["Br", "8f", 0.1074, 0.1177, 0.9522], ["Br", "8f", 0.1184, 0.3749, 0.5392], ["Br", "8f", 0.2411, 0.0221, 0.2184]], "relaxed_in": "r²SCAN+rVV10", "starting_structure": "a calculated one from the Alexandria database"}, "values": {"filled_shells": {"Pd 4d": {"electrons_per_atom": 8.7, "centre_eV": -3.75, "lower_mark_eV": -5.3, "upper_mark_eV": -1.5}, "S 3p": {"electrons_per_atom": 4.0, "centre_eV": null, "lower_mark_eV": null, "upper_mark_eV": -0.6}, "Br 4p": {"electrons_per_atom": 5.2, "centre_eV": -2.47, "lower_mark_eV": -5.0, "upper_mark_eV": -0.7}}, "shares_within_0.3_eV_of_the_valence_band_top_percent": {"Br 4p": 41, "S 3p": 40, "Pd 4d": 16, "the rest": 3}, "shares_within_0.3_eV_of_the_conduction_band_bottom_percent": {"Br 4p": 44, "Pd 4d": 30, "S 3p": 23, "the rest": 4}, "shares_of_the_highest_filled_state_percent": {"S 3p": 49, "Br 4p": 37, "Pd 4d": 11, "the rest": 3}, "shares_of_the_lowest_empty_state_percent": {"Br 4p": 48, "Pd 4d": 35, "S 3p": 13, "the rest": 5}}, "ground_state": {"method": "r²SCAN+rVV10", "program": "our DFT code", "energy_above_hull_meV_per_atom": 75, "magnetic_order": "none"}, "notes_on_the_results": {"notes": ["Part of S 3p lies far down, among the s bands, which pull its lower mark down to −8.2 eV, and can pull its centre too, which comes out at −3.94 eV, so neither is given as a value.", "The remaining notes are on the crystal's structure and ground state.", "Started from a learned potential's guess instead, DFT relaxes the crystal into another form, with space group C2/c and 27.70 Å³ per atom, which is 7 meV per atom lower, and which the energy above the hull doesn't count.", "In r²SCAN+rVV10, a gap as narrow as this crystal's is often half the real one, or less."]}, "run_times": {"this_property": ["Our DFT code, r²SCAN+rVV10 single point with density of states (20 atoms, 75 k-points, 405-point k-mesh for the density of states): 5.1 min on 16 vCPUs (Intel Xeon)."]}}